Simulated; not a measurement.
{"formula": "Sc2O3", "space_group": "Ia-3", "property": "phonon spectrum", "method": {"name": "harmonic phonons by finite displacements in r²SCAN", "program": "Our DFT code for the forces and phonopy 4.13 for the interpolation, with our own scripts for the force constants and sums", "known_error": "In our tests of r²SCAN on insulators without moments, the highest optical frequency at Γ, without any longitudinal shift, was typically 1.3% from the measured one (91 crystals) and the entropy at 298 K 1.2% (62), with nine in ten within about 6 and 4%, but one soft polar mode was 30% too low."}, "notes": ["The force constants are from frozen waves at 3 distinct wavevectors, on a superlattice that is at least 17 Å across.", "The LO–TO splitting is from Born charges and ε∞ found by perturbation theory in our DFT code with r²SCAN.", "The optical frequencies at Γ are without the shift of the longitudinal modes.", "The sums over the modes are given whether or not the crystal survives to each temperature, and leave out anharmonicity and thermal expansion.", "An instability between the calculated wavevectors could be missed, as could a weak one to a uniform strain.", "The Debye temperature is that of a Debye spectrum with the same mean frequency, and can lie far from the usual one, which rests on the sound waves.", "The dispersion's lines are in the reciprocal axes of the conventional cell, and run from Γ up to the wave that doubles the primitive cell. A point with * is interpolated, which is least sure for the lowest branches, and can make a real mode imaginary. At ζ = 0 the longitudinal modes have their shift for that direction. Only the lowest and the highest modes are listed, and … stands for the rest.", "The remaining notes are on the crystal's structure and ground state.", "The gap in r²SCAN is typically 20 to 30% too narrow, by our tests."], "caution": "The crystal's structure or ground state is in some doubt; see the notes after the results.", "structure": {"cell": {"a": 9.836}, "sites": [["Sc", "8a", 0, 0, 0], ["Sc", "24d", 0.2859, 0, 0.25], ["O", "48e", 0.0955, 0.1415, 0.6311]], "relaxed_in": "r²SCAN", "starting_structure": "a measured one from the Crystallography Open Database"}, "values": {"has_imaginary_modes": false, "highest_frequency_cm-1": 719, "optical_frequencies_at_gamma_cm-1": [165, 173, 173, 173, 186, 186, 186, 188, 188, 198, 198, 198, 212, 212, 212, 212, 234, 234, 234, 247, 247, 247, 250, 250, 250, 268, 268, 268, 271, 271, 308, 308, 308, 310, 314, 314, 314, 317, 317, 320, 320, 320, 327, 327, 327, 348, 354, 354, 354, 354, 354, 354, 354, 354, 357, 357, 357, 370, 370, 370, 376, 376, 376, 382, 382, 382, 388, 404, 404, 404, 406, 406, 415, 415, 415, 421, 421, 441, 441, 441, 444, 444, 444, 446, 446, 468, 468, 468, 480, 482, 487, 487, 487, 504, 504, 504, 513, 513, 513, 539, 539, 539, 576, 588, 588, 588, 622, 624, 624, 624, 626, 626, 657, 657, 667, 667, 667], "highest_longitudinal_frequency_at_gamma_cm-1": 719, "frequencies_at_zone_boundary_cm-1": {"N": [104, 104, 117, 117, 148, 148, 175, 175, 178, 178, 185, 185, 191, 191, 201, 201, 215, 215, 222, 222, 228, 228, 231, 231, 241, 241, 247, 247, 266, 266, 276, 276, 296, 296, 302, 302, 311, 311, 318, 318, 320, 320, 328, 328, 332, 332, 336, 336, 339, 339, 343, 343, 352, 352, 354, 354, 363, 363, 372, 372, 378, 378, 384, 384, 387, 387, 391, 391, 396, 396, 401, 401, 403, 403, 407, 407, 415, 415, 420, 420, 431, 431, 437, 437, 448, 448, 449, 449, 455, 455, 474, 474, 495, 495, 498, 498, 508, 508, 514, 514, 530, 530, 535, 535, 580, 580, 593, 593, 611, 611, 626, 626, 636, 636, 647, 647, 674, 674, 697, 697], "H": [137, 137, 143, 143, 143, 158, 162, 165, 165, 165, 168, 168, 170, 170, 170, 199, 199, 201, 201, 201, 243, 243, 243, 249, 263, 263, 263, 268, 268, 268, 276, 276, 276, 294, 314, 314, 314, 323, 323, 325, 325, 325, 329, 332, 332, 332, 334, 334, 334, 349, 349, 349, 353, 353, 353, 354, 354, 359, 359, 362, 362, 362, 367, 377, 377, 377, 380, 380, 388, 388, 388, 389, 389, 403, 408, 408, 418, 421, 421, 421, 429, 429, 429, 439, 439, 439, 455, 455, 455, 459, 484, 484, 501, 501, 501, 513, 521, 521, 521, 527, 527, 529, 529, 529, 564, 564, 564, 613, 615, 615, 615, 625, 625, 625, 672, 672, 672, 697, 697, 697]}, "dispersion_cm-1": {"(ζ, 0, 0)": {"ζ = 0": [0, 0, 0, 165, 173, 173, 173, 186, 186, 186, 188, 188, 198, 198, 198, 212, 212, 212, 213, 234, 234, 235, 247, 247, 247, 250, 250, 252, "…", 624, 624, 626, 626, 657, 657, 667, 667, 667, 719], "ζ = 1/2*": [80, 81, 144, 154, 154, 159, 164, 164, 169, 177, 182, 183, 189, 190, 193, "…", 664, 666, 682, 687, 709], "ζ = 1": [137, 137, 143, 143, 143, 158, 162, 165, 165, 165, 168, 168, 170, 170, 170, 199, 199, 201, 201, 201, 243, 243, 243, 249, 263, 263, 263, 268, 268, 268, 276, 276, 276, 294, "…", 613, 615, 615, 615, 625, 625, 625, 672, 672, 672, 697, 697, 697]}, "(ζ, ζ, 0)": {"ζ = 0": [0, 0, 0, 165, 173, 173, 173, 186, 186, 186, 188, 188, 198, 198, 198, 212, 212, 212, 213, 234, 234, 235, 247, 247, 247, 250, 250, 252, "…", 624, 624, 626, 626, 657, 657, 667, 667, 667, 719], "ζ = 1/4*": [55, 58, 102, 146, 160, 161, 168, 175, 177, 180, 191, 191, 198, 200, 201, "…", 654, 670, 674, 679, 712], "ζ = 1/2": [104, 104, 117, 117, 148, 148, 175, 175, 178, 178, 185, 185, 191, 191, 201, 201, 215, 215, 222, 222, 228, 228, 231, 231, 241, 241, 247, 247, 266, 266, "…", 626, 626, 636, 636, 647, 647, 674, 674, 697, 697]}, "(ζ, ζ, ζ)": {"ζ = 0": [0, 0, 0, 165, 173, 173, 173, 186, 186, 186, 188, 188, 198, 198, 198, 212, 212, 212, 213, 234, 234, 235, 247, 247, 247, 250, 250, 252, "…", 624, 624, 626, 626, 657, 657, 667, 667, 667, 719], "ζ = 1/2*": [123, 123, 123, 123, 124, 124, 124, 124, 199, 199, 199, 199, 212, 212, 212, 212, 216, 216, 216, 216, 233, 233, 233, 233, 246, 246, 246, 246, 271, 271, 271, 271, 278, 278, 278, 278, 322, 322, 322, 322, 322, 322, 322, 322, 329, 329, 329, 329, 347, 347, 347, 347, 353, 353, 353, 353, 369, 369, 369, 369, "…", 533, 533, 533, 533, 588, 588, 588, 588, 622, 622, 622, 622, 638, 638, 638, 638, 685, 685, 685, 685], "ζ = 1": [137, 137, 143, 143, 143, 158, 162, 165, 165, 165, 168, 168, 170, 170, 170, 199, 199, 201, 201, 201, 243, 243, 243, 249, 263, 263, 263, 268, 268, 268, 276, 276, 276, 294, "…", 613, 615, 615, 615, 625, 625, 625, 672, 672, 672, 697, 697, 697]}}, "density_of_states": {"bin_width_cm-1": 40, "percent_of_modes": [0, 0, 1, 4, 6, 8, 6, 7, 14, 12, 11, 6, 7, 3, 3, 5, 3, 2]}, "mean_frequency_cm-1": 378, "mean_frequency_by_element_cm-1": {"Sc": 291, "O": 437}, "debye_temperature_of_the_mean_frequency_K": 726, "widest_gap_cm-1": 25, "branch_groups": [{"branches": 104, "range_cm-1": [0, 539], "kinetic_energy_percent": {"O": 56, "Sc": 44}}, {"branches": 16, "range_cm-1": [564, 719], "kinetic_energy_percent": {"O": 88, "Sc": 12}}], "zero_point_energy_meV_per_atom": 70.4, "vibrational_free_energy_meV_per_atom": {"50 K": 70, "100 K": 70, "200 K": 64, "298 K": 52, "600 K": -22, "1000 K": -175}, "vibrational_entropy_J_per_K_mol_atoms": {"50 K": 0.3, "100 K": 2.2, "200 K": 8.9, "298 K": 15.5, "600 K": 30.4, "1000 K": 42.6}, "isochoric_heat_capacity_J_per_K_mol_atoms": {"50 K": 1.0, "100 K": 5.4, "200 K": 14.2, "298 K": 18.8, "600 K": 23.1, "1000 K": 24.3}, "isochoric_specific_heat_at_298_K_J_per_g_K": 0.681, "mean_on_site_force_constant_N_per_m": {"Sc": 262, "O": 196}, "rms_displacement_along_one_axis_at_298_K_Å": {"Sc": 0.061, "O": 0.069}, "rms_displacement_along_one_axis_at_0_K_Å": {"Sc": 0.039, "O": 0.052}}, "measured": ["The measured heat capacity is 18.84 J/(K·mol of atoms), at 298.15 K (quoted by the CRC Handbook of Chemistry and Physics, 2000).", "The measured standard entropy is 15.4 J/(K·mol of atoms), at 298.15 K (quoted by the CRC Handbook of Chemistry and Physics, 2000).", "The measured highest Raman-active phonon that isn't an LO mode is 669 cm⁻¹, at room temperature, by Raman scattering, on a powder (Abrashev et al., Journal of Applied Physics, 2014).", "A measured heat capacity is at constant pressure, and so tends to lie above one at constant volume. It also includes any share of the spins and of the conduction electrons.", "A measured entropy includes any share of the spins and of the conduction electrons, and what expansion adds, which a value at a fixed volume leaves out.", "A measured frequency includes anharmonicity, which a harmonic one leaves out, and a mode that the measurement doesn't see can lie higher.", "Measured: heat capacity 94.2 J/(mol K) (Mn2O3 type, 298 K).", "Measured: heat capacity 94 J/(mol K) (cubic).", "Measured: heat capacity 22.52 cal/(mol K) (298 K).", "Measured: standard entropy 77 J/(mol K) (298 K).", "Measured: standard entropy 77 J/(mol K) (298.15 K, evaluated compilation)."], "ground_state": {"method": "r²SCAN", "program": "our DFT code", "energy_above_hull_meV_per_atom": 0, "magnetic_order": "none"}, "notes_on_the_results": {"notes": ["The zone's boundary is listed only where a wave doubles the cell. The softest mode there has 70% of its kinetic energy on Sc and 30% on O, and moves the atoms mostly across the wavevector. Sc moves furthest.", "The remaining notes are on the crystal's structure and ground state.", "Only estimates put some other structures of this formula higher, so one may still be lower. They rest partly on a stored DFT result in ABINIT's r²SCAN, shifted by a fit to the scale of our DFT code's r²SCAN, and partly on a structure that a learned potential relaxed, and DFT didn't."]}, "run_times": {"this_property": ["Our DFT code, r²SCAN single point (40 atoms, 32 k-points): 13 s on 4 vCPUs (AMD EPYC).", "Our DFT code, r²SCAN single point, 48 runs: from 15 s (40 atoms, 32 k-points) to 1.7 min (80 atoms, 16 k-points) on 16 vCPUs, summing to 34 min.", "Our DFT code, r²SCAN DFPT permittivity and Born charges with their ground state (40 atoms, 3×3×3 k-mesh): 2.2 min on 16 vCPUs (Intel Xeon).", "phonopy, phonon spectrum and thermal properties from given force constants (40 atoms): 6 s on 4 vCPUs (AMD EPYC).", "phonopy, phonon density of states from given force constants (40 atoms): 3 s on 4 vCPUs (AMD EPYC).", "phonopy, phonon dispersion from given force constants (40 atoms): 3 s on 4 vCPUs (AMD EPYC).", "Together these used 9.8 vCPU-hours."]}}